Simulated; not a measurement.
{"formula": "Ti3Ni2Pt", "space_group": "P2/m", "property": "relaxed structure and formation energy", "method": {"name": "r²SCAN", "program": "dft", "known_error": "On magnetic metals in our tests, it missed measured formation enthalpies by 0.08 eV per atom and volumes by 2% on average. Its competing phases and elements may have used any of our builds. Put on one zero, their energies agreed within 0.13 meV per atom in nine of ten, but about one magnetic run in fifty ended in another state."}, "notes": ["A learned potential took the relaxation's first steps, and DFT finished it. No distortion of lower symmetry was looked for, except any that an order of spins or orbitals brings, so the crystal may be unstable against one.", "The values with spin–orbit coupling rest on a further run, with no atom moved and the spins started along c. All the others leave it out.", "The hull is built from a list of measured and predicted phases of these elements, in the same method. Most of those were relaxed by a learned potential and then loosely by DFT, which in a few left the potential's cell as it was.", "In our tests the cohesive energies of 22 transition metals missed by 0.4 eV per atom on average, and a compound carries its elements' errors in proportion.", "The states at the Fermi level are averaged over about 0.1 eV.", "A label such as Ti1 counts that element's sites, in the structure's order.", "The formation energy is relative to ω-Ti (lower in r²SCAN than its usual form), ferromagnetic fcc Ni and fcc Pt.", "Our list of phases has no other structure of this formula, so none was compared.", "r²SCAN can give a metal moments that are too large, or that the real one lacks, and can choose the wrong order."], "caution": "Some of these results are doubtful; see the notes after them.", "values": {"formation_energy_eV_per_atom": -0.571, "energy_above_hull_meV_per_atom": 60, "cohesive_energy_eV_per_atom": 5.41, "band_gap_eV": 0.0, "states_at_fermi_level_per_eV_per_atom": 0.81, "unenhanced_sommerfeld_coefficient_mJ_per_K2_per_mol_of_atoms": 1.91, "density_g_per_cm3": 8.97, "volume_Å3_per_atom": 14.06, "magnetic_order": "ferromagnetic", "kind_of_order_is_decided_in_this_method": false, "net_moment_μB_per_formula_unit": 1.75, "formation_energy_with_spin_orbit_eV_per_atom": -0.571, "band_gap_with_spin_orbit_eV": 0.0, "states_at_fermi_level_with_spin_orbit_per_eV_per_atom": 0.83, "dimensions_of_bonding": 3, "is_polar": false, "nearest_neighbours_Å": {"Ti–Ni": 2.54, "Ti–Pt": 2.71}, "neighbours": {"Ti1": "4 Ni at 2.62 Å, 4 Pt at 2.71 Å and 4 Ti (2 at 2.78 and 2 at 3.02 Å) [cuboctahedron]", "Ti2": "6 Ni (2 at 2.54, 2 at 2.56 and 2 at 2.88 Å), 2 Pt at 2.73 Å and 5 Ti at 2.76 to 3.24 Å", "Ni": "8 Ti at 2.54 to 2.88 Å, 1 Pt at 2.76 Å and 3 Ni (2 at 2.78 and 1 at 2.79 Å) [anticuboctahedron]", "Pt": "8 Ti (4 at 2.71 and 4 at 2.73 Å), 2 Ni at 2.76 Å and 2 Pt at 2.78 Å [cuboctahedron]"}, "lowest_mixture_of_other_formulas": [{"formula": "TiNi3", "space_group": "P6_3/mmc", "share_of_atoms": 0.444, "formation_energy_eV_per_atom": -0.465, "structure_is_from": "the Materials Project"}, {"formula": "Ti3Pt", "space_group": "Pm-3n", "share_of_atoms": 0.333, "formation_energy_eV_per_atom": -0.694, "structure_is_from": "the Materials Project"}, {"formula": "Ti5Pt3", "space_group": "P-4m2", "share_of_atoms": 0.222, "formation_energy_eV_per_atom": -0.866, "structure_is_by_analogy": true}], "energy_above_that_mixture_meV_per_atom": 60}, "structure": {"cell": {"a": 4.652, "b": 2.78, "c": 6.782, "beta": 105.76}, "sites": [["Ti", "1a", 0, 0, 0], ["Ti", "2m", 0.2738, 0, 0.6446], ["Ni", "2n", 0.2548, 0.5, 0.3275], ["Pt", "1e", 0.5, 0.5, 0]], "relaxed_in": "r²SCAN", "before_relaxation": {"source": "a calculated one from the Alexandria database", "space_group": "Cmmm", "cell": {"a": 4.516, "b": 13.436, "c": 2.845}, "sites": [["Ti", "2a", 0, 0, 0], ["Ti", "4i", 0, 0.3213, 0], ["Ni", "4j", 0, 0.1546, 0.5], ["Pt", "2c", 0.5, 0, 0.5]]}}, "notes_on_the_results": {"notes": ["The crystal's relaxation began in space group Cmmm with 6 atoms in the primitive cell, and didn't keep that symmetry.", "The magnetic order is undecided, since the lowest states are too close to rank with confidence."]}, "run_times": {"relaxation_and_ground_state": ["The learned potential PET-OMat, first guess at the structure, which DFT may not use (6 atoms): 6 s on 4 vCPUs (AMD EPYC).", "r²SCAN single point, 16 runs: from 8 s (6 atoms, 360 k-points, light settings) to 44 s (6 atoms, 1,056 k-points, spin-polarised) on 4 vCPUs (Intel Xeon), summing to 6.9 min.", "r²SCAN single point, 16 runs (spin-polarised): from 9 s (12 atoms, 192 k-points, light settings) to 96 s (12 atoms, 528 k-points) on 16 vCPUs, summing to 7.0 min.", "r²SCAN relaxation, 12 runs (spin-polarised): from 10 s (6 atoms, 432 k-points, 2 steps) to 3.2 min (12 atoms, 528 k-points, 6 steps) on 16 vCPUs, summing to 12 min.", "r²SCAN relaxation, 2 runs (6 atoms, 432 k-points): 19 s (2 steps) and 33 s (7 steps) on 4 vCPUs (Intel Xeon).", "r²SCAN single point, 5 runs (12 atoms, spin-polarised, light settings): from 73 s to 3.5 min (both of those: 192 k-points) on 4 vCPUs (Intel Xeon), summing to 9.6 min.", "r²SCAN relaxation, unconverged (6 atoms, 432 k-points, spin-polarised, 33 steps): 20 min on 16 vCPUs (Intel Xeon).", "r²SCAN relaxation (12 atoms, 216 k-points, spin-polarised, 7 steps): 8.5 min on 16 vCPUs (Intel Xeon).", "r²SCAN single point with band energies (6 atoms, 1,056 k-points, bands at 636 k-points, spin-polarised): 35 s on 16 vCPUs (Intel Xeon).", "r²SCAN single point with density of states (6 atoms, 252 k-points, 2,016-point k-mesh for the density of states, spin-polarised): 21 s on 16 vCPUs (Intel Xeon).", "r²SCAN+SOC single point with density of states (6 atoms, 252 k-points, 2,016-point k-mesh for the density of states): 34 s on 16 vCPUs (AMD EPYC).", "Together these used 14 vCPU-hours."]}}